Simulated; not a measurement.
{"formula": "SrCuSb", "space_group": "P6_3/mmc", "property": "point defect", "of": {"defect": "interstitial Cu"}, "method": {"name": "HSE06 supercell at one k-point, with the atoms held where r²SCAN+rVV10 left them after a search in PBEsol, and corrected for its size", "program": "VASP 6.6.1, with our DFT code for the band gap and the permittivities, our DFT code for the step to the valence-band top, and pydefect 0.10.1 for the correction", "known_error": "This sort of defect wasn't checked systematically, but donors' levels deeper than 0.1 eV were 0.3 eV from measured ones on average, and anion vacancies' 0.5 eV; those tests had no host whose gap r²SCAN closes. Any check of this hybrid's levels against measurement, here or in the notes, used r²SCAN's step from the supercell's highest filled level to the valence-band top. None was repeated with the hybrid's own step, which is used here. That step is calculated in our DFT code, and is taken to be the same in VASP."}, "notes": ["Where Cu has a partly filled d or f shell, its levels are less sure, since its structures and spins come from semilocal functionals, and a hybrid too can misplace such a shell.", "Each charge's spin was chosen at a k-point that splits degenerate levels, and in PBEsol unless another came close there, so a higher one may be the true one. Only its likeliest places were calculated, so a lower one may have been missed. Only the nearest neighbours are listed, so longer bonds may be left out."], "caution": "Some of these results are doubtful; see the notes after them.", "values": {"host_band_gap_eV": 0.4, "stable_charges": [1, 0], "transition_levels": [{"charges": "+1/0", "above_valence_band_eV": null, "below_conduction_band_eV": null}]}, "structure": {"cell": {"a": 4.494, "c": 8.806}, "sites": [["Sr", "2a", 0, 0, 0], ["Cu", "2c", "1/3", "2/3", 0.25], ["Sb", "2d", "1/3", "2/3", 0.75]], "relaxed_in": "r²SCAN+rVV10", "starting_structure": "a calculated one from the Materials Project"}, "ground_state": {"method": "r²SCAN+rVV10", "program": "our DFT code", "energy_above_hull_meV_per_atom": 0, "magnetic_order": "none"}, "notes_on_the_results": {"notes": ["Charges from +3 to −1 were calculated, in a supercell of 48 atoms whose images lie 11.8 Å apart. There, at one mean-value k-point, away from Γ, VASP relaxed twelve defect structures with PBEsol, and then, with r²SCAN+rVV10, the best at each charge that the defect held. A relaxation stops, often at its first step in the second functional, once it is predicted to gain under 4 meV more in the first or 8 meV in the second, and that gain is counted. One that runs out of steps may have up to 50 meV left. The size correction (after Kumagai and Oba) uses a static permittivity of 16.2 to 18.4 by axis. That permittivity may not be converged.", "VASP then ran HSE06 on three of the defect's structures and on the perfect cell, with the atoms held. Those are the states that were stable in r²SCAN or might become so, with any other spin that lay lowest in PBEsol but that neither of the two could hold, and the hybrid hasn't tested any other charge. The valence-band top is the perfect cell's highest level, moved by HSE06's own step from its k-point to the true top, and the gap of 0.4 eV is HSE06's by our DFT code. Spin–orbit coupling is left out, and may narrow that gap by up to a few tenths of an eV. The step from the perfect cell's highest filled level to the valence-band top is 0.64 eV, by two HSE06 runs in our DFT code on r²SCAN+rVV10's structures: the perfect supercell at its one k-point, and the crystal's own cell on a k-mesh. Having only one k-point shifts that level, usually downwards through the exact exchange, and counting the step from it cancels that error.", "A carrier is widely spread in the hybrid. In so small a cell its exchange with itself and the size correction then make its level too deep, so that isn't settled.", "As the Fermi level rises through the gap, the defect's charge goes from +1 to 0. (+1/0) isn't settled, and came out 0.16 eV above the valence-band top and 0.24 eV below the conduction-band bottom. No negative state was found to be stable in the gap (though the crossing (0/−1) lies only 0.09 eV inside the conduction band).", "Counting from the valence-band top, the study from r²SCAN+rVV10's energies, in the same gap, has (+1/0) at 0.20 eV.", "At a charge of +1, it has 1 Cu at 2.30 Å, 1 Sb at 2.59 Å and 3 Sr at 2.86 to 2.93 Å. At a charge of 0, with one unpaired electron and 31% of the atoms' spin on two Cu, it has 1 Cu at 2.30 Å, 1 Sb at 2.59 Å and 3 Sr at 2.86 to 2.91 Å.", "At a charge of 0 a carrier has a wide orbital, which in so small a cell gains up to 0.11 eV too much by exchange with itself, so it may be bound that much less.", "The remaining notes are on the crystal's structure and ground state.", "In r²SCAN+rVV10, a gap as narrow as this crystal's is often half the real one, or less."]}, "run_times": {"this_property": ["Our DFT code, r²SCAN single point, 2 runs (6 atoms): 6 s (75 k-points) and 8 s (405 k-points) on 4 vCPUs (AMD EPYC).", "Our DFT code, r²SCAN single point with band energies, 4 runs (6 atoms, 196 k-points): from 8 s (bands at 12 k-points) to 12 s (bands at 77 k-points) on 4 vCPUs (AMD EPYC), summing to 36 s.", "Our DFT code, HSE06 single point with band energies, 2 runs (6 atoms, 108 k-points): 23 s (bands at 1 k-point) and 45 s (bands at 3 k-points) on 16 vCPUs (AMD EPYC).", "Our DFT code, r²SCAN DFPT Γ-point phonons, permittivity and Born charges with their ground state (6 atoms, 405 k-points, 1,372-point k-mesh for the density and further k-points of its own for the field's response): 2.2 min on 16 vCPUs (AMD EPYC).", "pydefect, finite-size charge corrections, 13 runs: 2 to 3 s each on 4 vCPUs, summing to 29 s.", "Our DFT code, HSE06 single point of the perfect supercell for the step to the valence-band top (48 atoms, 1 k-point): 34 s on 16 vCPUs (Intel Xeon).", "Our DFT code, HSE06 single point with band edges for the step to the valence-band top (6 atoms, 147 k-points): 17 s on 16 vCPUs (Intel Xeon).", "Its runs, timed or not, include those on the perfect crystal, and the semilocal search for the defect's structures."]}}